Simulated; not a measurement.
{"formula": "RhPt6Cu2", "space_group": "P4_2/mnm", "property": "relaxed structure and formation energy", "method": {"name": "r²SCAN", "program": "dft", "known_error": "On alloys and other crystals with few anions or none in our tests, it missed measured formation enthalpies by 0.05 eV per atom and volumes by 1.5% on average. Its competing phases and elements may have used any of our builds. Put on one zero, their energies agreed within 0.13 meV per atom in nine of ten, but about one magnetic run in fifty ended in another state."}, "notes": ["A learned potential took the relaxation's first steps, and DFT finished it. No distortion of lower symmetry was looked for, except any that an order of spins or orbitals brings, so the crystal may be unstable against one.", "The values with spin–orbit coupling rest on a further run, with no atom moved. All the others leave it out.", "The hull is built from a list of measured and predicted phases of these elements, in the same method. Most of those were relaxed by a learned potential and then loosely by DFT, which in a few left the potential's cell as it was.", "In our tests the cohesive energies of 22 transition metals missed by 0.4 eV per atom on average, and a compound carries its elements' errors in proportion.", "The states at the Fermi level are averaged over about 0.1 eV.", "A label such as Pt1 counts that element's sites, in the structure's order.", "The formation energy is relative to fcc Rh, fcc Pt and fcc Cu.", "Our list of phases has no other structure of this formula, so none was compared."], "values": {"formation_energy_eV_per_atom": -0.082, "energy_above_hull_meV_per_atom": 44, "cohesive_energy_eV_per_atom": 5.34, "band_gap_eV": 0.0, "states_at_fermi_level_per_eV_per_atom": 1.05, "unenhanced_sommerfeld_coefficient_mJ_per_K2_per_mol_of_atoms": 2.49, "density_g_per_cm3": 17.98, "volume_Å3_per_atom": 14.37, "magnetic_order": "none", "formation_energy_with_spin_orbit_eV_per_atom": -0.077, "band_gap_with_spin_orbit_eV": 0.0, "states_at_fermi_level_with_spin_orbit_per_eV_per_atom": 1.06, "dimensions_of_bonding": 3, "is_polar": false, "nearest_neighbours_Å": {"Rh–Pt": 2.68, "Pt–Cu": 2.71}, "neighbours": {"Rh": "8 Pt (4 at 2.68 and 4 at 2.69 Å) and 4 Cu at 2.74 Å [cuboctahedron]", "Pt1": "2 Rh at 2.68 Å, 6 Pt (4 at 2.69 and 2 at 2.80 Å) and 4 Cu (2 at 2.71 and 2 at 2.75 Å) [cuboctahedron]", "Pt2": "1 Rh at 2.69 Å, 8 Pt at 2.69 to 2.83 Å and 3 Cu at 2.71 Å [cuboctahedron]", "Cu": "10 Pt (8 at 2.71 and 2 at 2.75 Å) and 2 Rh at 2.74 Å [cuboctahedron]"}, "shortest_distances_of_other_pairs_Å": {"Rh–Rh": 3.83, "Cu–Cu": 3.83}, "lowest_mixture_of_other_formulas": [{"formula": "Pt3Cu", "space_group": "Cmmm", "share_of_atoms": 0.815, "formation_energy_eV_per_atom": -0.141, "structure_is_from": "Alexandria"}, {"formula": "Rh5Pt", "space_group": "Cmmm", "share_of_atoms": 0.111, "formation_energy_eV_per_atom": -0.017, "structure_is_from": "Alexandria"}, {"formula": "RhPt2Cu", "space_group": "Cmmm", "share_of_atoms": 0.074, "formation_energy_eV_per_atom": -0.12, "structure_is_from": "Alexandria"}], "energy_above_that_mixture_meV_per_atom": 44}, "structure": {"cell": {"a": 8.219, "c": 3.83}, "sites": [["Rh", "2a", 0, 0, 0], ["Pt", "4f", 0.3386, 0.3386, 0], ["Pt", "8i", 0.0018, 0.6722, 0], ["Cu", "4g", 0.3316, 0.6684, 0]], "relaxed_in": "r²SCAN", "before_relaxation": {"source": "a calculated one from the Alexandria database", "space_group": "P4_2/mnm", "cell": {"a": 8.283, "c": 3.884}, "sites": [["Rh", "2a", 0, 0, 0], ["Pt", "4f", 0.3382, 0.3382, 0], ["Pt", "8i", 0.002, 0.6716, 0], ["Cu", "4g", 0.3318, 0.6682, 0]]}}, "notes_on_the_results": {"notes": ["No lower state came from starting with parallel or opposed spins. The first, coarse run had moments, which died in the relaxation."]}, "run_times": {"relaxation_and_ground_state": ["The learned potential PET-MAD, first guess at the structure, which DFT may not use (18 atoms): 14 s on 4 vCPUs (Intel Xeon).", "r²SCAN single point, 11 runs (18 atoms): from 26 s (126 k-points, light settings) to 72 s (350 k-points) on 4 vCPUs (Intel Xeon), summing to 9.6 min.", "r²SCAN single point, 7 runs (spin-polarised, light settings): from 24 s (18 atoms, 126 k-points) to 97 s (36 atoms, 72 k-points) on 16 vCPUs (Intel Xeon), summing to 5.7 min.", "r²SCAN relaxation, 2 runs (18 atoms, 160 k-points, spin-polarised): 25 s (5 steps) and 67 s (6 steps) on 16 vCPUs.", "r²SCAN single point with band energies (18 atoms, 160 k-points, bands at 109 k-points): 27 s on 16 vCPUs (Intel Xeon).", "r²SCAN single point with density of states (18 atoms, 108 k-points, 864-point k-mesh for the density of states): 17 s on 16 vCPUs (Intel Xeon).", "r²SCAN+SOC single point with density of states (18 atoms, 108 k-points, 864-point k-mesh for the density of states): 1.7 min on 16 vCPUs (Intel Xeon).", "Together these used 3.2 vCPU-hours."]}}